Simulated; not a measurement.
{"formula": "CeB2C2", "space_group": "P4/mbm", "property": "altermagnetism and spin splitting", "method": {"name": "r²SCAN", "program": "dft", "known_error": "Its classing of a given order agreed with a second analysis for all 137 antiferromagnets in our tests, and r²SCAN overstated the largest splitting by 40% in the one metal that we set against photoemission (Yang et al., arXiv:2405.12575)."}, "notes": ["In the calculated order, spins are opposed in all of the Ce–Ce pairs at 3.80 Å and in none at 3.84 Å. The real crystal's pattern can be another.", "A mean splitting is over a k-mesh with points where symmetry allows no splitting, which in our tests made it typically 5% too low, and can hide most of a small one.", "The remaining notes are on the crystal's structure and ground state.", "r²SCAN leaves the 4f electron of trivalent Ce at the Fermi level, which can make an insulator a metal. A partly filled 4f shell has several states in r²SCAN, and a calculation can end in one that is up to 0.1 eV per atom above the lowest.", "r²SCAN can give a metal moments that are too large, or that the real one lacks, and can choose the wrong order."], "caution": "The crystal's structure or ground state is in some doubt; see the notes after the results.", "values": {"is_altermagnet": true, "largest_spin_moment_within_a_sphere_μB": 0.86, "wave_type": "g", "mean_splitting_in_the_top_1_eV_of_filled_states_eV": 0.034, "mean_splitting_in_the_bottom_1_eV_of_empty_states_eV": 0.033, "largest_splitting_in_those_filled_states_eV": 0.316, "largest_spin_polarisation_of_a_current_percent": 0, "is_clearly_below_other_sorts_of_order": false, "best_other_order_less_best_altermagnet_meV_per_magnetic_atom": 0.1}, "measured": ["Measured: ordered moment 1.5 μB (for Ce, 4.7 K, neutron powder diffraction)."], "structure": {"cell": {"a": 5.375, "c": 3.84}, "sites": [["Ce", "2a", 0, 0, 0], ["B", "4h", 0.1372, 0.6372, 0.5], ["C", "4h", 0.3385, 0.8385, 0.5]], "relaxed_in": "r²SCAN", "starting_structure": "a measured one from the Crystallography Open Database"}, "ground_state": {"method": "r²SCAN", "program": "dft", "energy_above_hull_meV_per_atom": 0, "magnetic_order": "antiferromagnetic", "kind_of_order_is_decided_in_this_method": false}, "notes_on_the_results": {"notes": ["It is an altermagnet, of g-wave type. No translation or inversion takes one spin's atoms to the other's, but a twofold rotation does. So the two spins' bands are split, with a sign that changes across four surfaces through Γ. Of the orders that were searched, the best that isn't an altermagnet lies within 4 meV per Ce of it, which is too close to rank. An order that alternates from cell to cell is no altermagnet. For each of the 5 distinct ways to double the cell, the one that is most like this order was also run, with no atom moved from this order's own relaxed structure. The lowest of those, which alternates across the (110) planes, lies within 4 meV per Ce of it, which is too close to rank. The energy that is given for the best other order counts the lowest of the doubled cells too.", "The splittings leave out spin–orbit coupling, and are between each band and the same band of the other spin at its k-point. The largest splitting found in the top 1 eV of the filled states is 0.32 eV, between −0.04 and +0.27 eV from the Fermi level, at a point near k = (0.33, 0.11, 0.09). Bands are paired in order of energy, which understates a splitting where they cross. By its symmetry, a current is unpolarised in every direction. Here k is in the reciprocal axes of the conventional cell.", "The remaining notes are on the crystal's structure and ground state.", "The magnetic order is undecided, since the lowest states are too close to rank with confidence."]}, "run_times": {"this_property": ["r²SCAN single point, 6 runs (spin-polarised): from 70 s to 4.4 min (both of those: 20 atoms, 192 k-points) on 16 vCPUs (AMD EPYC), summing to 15 min."]}}